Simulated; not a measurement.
{"formula": "AcCdSi", "space_group": "Imma", "property": "electric field gradients and quadrupole couplings", "method": {"name": "r²SCAN", "program": "dft", "known_error": "In our tests on 74 crystals, 83 quadrupole couplings of various elements lay typically 10% from the measured ones, and within 25% four times in five, though small ones can be far off."}, "notes": ["The gradients are for atoms at rest. Vzz is the tensor's principal value of largest size.", "We haven't compared a gradient at Ac with measurement, so the known error doesn't cover it.", "The values leave out spin–orbit coupling."], "caution": "Some of these results are doubtful; see the notes after them.", "values": {"sites": {"Ac": {"Vzz_1e21_V_per_m2": 3.14, "asymmetry": 0.52, "Vzz_axis": "along c"}, "Cd": {"Vzz_1e21_V_per_m2": 10.0, "asymmetry": 0.41}, "Si": {"Vzz_1e21_V_per_m2": -2.6, "asymmetry": 0.47}}}, "structure": {"cell": {"a": 4.053, "b": 4.923, "c": 16.015}, "sites": [["Ac", "4e", 0, 0.25, 0.1421], ["Cd", "4e", 0, 0.25, 0.5404], ["Si", "4e", 0, 0.25, 0.7082]], "relaxed_in": "r²SCAN", "starting_structure": "a calculated one from the Alexandria database"}, "ground_state": {"method": "r²SCAN", "program": "dft", "energy_above_hull_meV_per_atom": 0, "magnetic_order": "none"}, "notes_on_the_results": {"notes": ["At Cd and Si, a coarser mesh of k-points may change the gradient by up to a quarter, or by 0.04 × 10²¹ V/m² where it is small."]}, "run_times": {"this_property": ["r²SCAN single point with electric field gradients (6 atoms, 2,688 k-points): 28 s on 16 vCPUs (Intel Xeon).", "r²SCAN single point with electric field gradients (6 atoms, 1,200 k-points): 38 s on 4 vCPUs (Intel Xeon).", "Together these used 10 vCPU-minutes."]}}